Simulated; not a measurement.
{"formula": "WO2F2", "space_group": "Cc", "property": "refractive index and optical absorption", "method": {"name": "r²SCAN+rVV10 by independent particles, moved to HSE06's gap, without excitons, local fields, phonons or spin–orbit coupling", "program": "dft", "known_error": "In our tests on 54 crystals with direct gaps over 1.2 eV, it missed the refractive index measured below the gap by 3% on average, while Abbe numbers were about a quarter too high, and absorption near the edge was often only half the measured."}, "notes": ["Local fields would lower the index and the absorption most for light polarised perpendicular to its layers. In our tests on four layered semiconductors, that index less the one within the layers was 0.2 to 0.6 too high, so a large birefringence may be half the real one, and a small one many times too small or of the wrong sign. If p, d or f levels of W form a band edge, spin–orbit coupling mixes them, which can brighten a weak or forbidden transition, though not one that parity forbids, and can shrink the spread between polarisations.", "The onsets share the error of HSE06's gap. In our tests on 25 oxides of early transition metals to which it gave 2 to 4 eV, HSE06 missed the measured gap, mostly an edge of absorption, by 0.4 eV on average, and was usually too wide.", "Coordinates of k are in the reciprocal axes of the conventional cell.", "The remaining notes are on the crystal's structure and ground state.", "The gap in r²SCAN+rVV10 is typically 20 to 30% too narrow, by our tests."], "values": {"refractive_index_at_long_wavelengths": 1.98, "electronic_permittivity": 3.92, "refractive_index_at_589_nm": 2.03, "refractive_index_at_589_nm_by_polarisation": {"perpendicular to the bc plane": 1.84, "along b": 2.11, "along c": 2.12}, "birefringence_at_long_wavelengths": 0.244, "birefringence_at_589_nm": 0.275, "abbe_number": 29, "onset_of_direct_absorption_at_1_per_μm_eV": 5.23, "onset_above_band_gap_eV": 1.37, "onset_of_direct_absorption_at_10_per_μm_eV": 5.28, "direct_absorption_at_589_nm_per_μm": 0, "efficiency_of_an_ideal_solar_cell_0.5_μm_thick_by_direct_absorption_percent": 0.0}, "structure": {"cell": {"a": 9.165, "b": 3.885, "c": 7.659, "beta": 114.66}, "sites": [["W", "4a", 0, 0.0606, 0], ["O", "4a", 0.0001, 0.0071, 0.2282], ["O", "4a", 0, 0.4917, 0.4801], ["F", "4a", 0.2183, 0.0084, 0.575], ["F", "4a", 0.2818, 0.4904, 0.857]], "relaxed_in": "r²SCAN+rVV10", "starting_structure": "a calculated one from the Open Quantum Materials Database"}, "ground_state": {"method": "r²SCAN+rVV10", "program": "dft", "energy_above_hull_meV_per_atom": 0, "magnetic_order": "none"}, "notes_on_the_results": {"notes": ["Every transition is moved up by 1.07 eV, which makes the least direct gap 4.72 eV, as in HSE06. The band gap in HSE06 is 3.86 eV, and without phonons nothing is absorbed between the two.", "The transition across r²SCAN+rVV10's least direct gap, at a point near k = (0, 0.52, 0), is forbidden or nearly so: its Kane energy 2|p|²/m is under 0.01 eV. The first transition at that point whose mean Kane energy is 1 eV or more lies 1.83 eV higher.", "Direct absorption that is under 1 per μm, but can still matter in a thick piece, begins at the least direct gap of 4.72 eV.", "Some polarisation reaches 1 per μm at 5.23 eV, and at 5.87 eV all of them do, a spread of 0.64 eV. The first polarisation lies along b and the last perpendicular to the bc plane, 90° apart.", "Up to 12 eV, the mean ε₂, smoothed by 0.1 eV, has peaks of 10 at 6.7 eV and 5.0 at 10.1 eV.", "Spin–orbit coupling, which is left out, narrows the band gap by 0.06 eV, but hardly changes the least direct one."]}, "run_times": {"this_property": ["HSE06 single point with band energies (10 atoms, 81 k-points, bands at 6 k-points): 19 s on 16 vCPUs (AMD EPYC).", "r²SCAN+rVV10 single point with independent-particle optics (10 atoms, 144 k-points, 79 bands, k·p interpolation between the k-points): 54 s on 4 vCPUs (AMD EPYC).", "r²SCAN+rVV10 single point with independent-particle optics (10 atoms, 144 k-points, 1 k-point for the optics, 28 empty bands): 28 s on 4 vCPUs (AMD EPYC).", "Together these used 11 vCPU-minutes."]}}